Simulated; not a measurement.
{"formula": "Ce3BeCrS7", "space_group": "P6_3", "property": "a calculation that gave no result", "of": {"calculation": "magnetocrystalline anisotropy", "settings": {"functional": "r2SCAN", "self-consistent": false}}, "method": {"name": "magnetocrystalline anisotropy, for the crystal as relaxed in r²SCAN", "program": "dft"}, "notes": ["The remaining notes are on the crystal's structure and ground state.", "r²SCAN leaves the 4f electron of trivalent Ce at the Fermi level, which can make an insulator a metal. A partly filled 4f shell has several states in r²SCAN, and a calculation can end in one that is up to 0.1 eV per atom above the lowest.", "Beside the open 4f shell of trivalent Ce, Eu or Yb, the gap in r²SCAN usually opens at the 4f levels, and was 4 to 8 times too narrow in our tests on five oxides.", "r²SCAN can choose the wrong magnetic order, or give one to a crystal that really has none."], "caution": "The crystal's structure or ground state is in some doubt; see the notes after the results.", "structure": {"cell": {"a": 10.032, "c": 5.989}, "sites": [["Ce", "6c", 0.1442, 0.3905, 0], ["Be", "2b", "1/3", "2/3", 0.4126], ["Cr", "2a", 0, 0, 0.309], ["S", "2b", "1/3", "2/3", 0.7639], ["S", "6c", 0.0829, 0.2185, 0.5622], ["S", "6c", 0.1093, 0.5889, 0.2836]], "relaxed_in": "r²SCAN", "starting_structure": "a calculated one from the Materials Project"}, "ground_state": {"method": "r²SCAN", "program": "dft", "energy_above_hull_meV_per_atom": 23, "magnetic_order": "ferrimagnetic", "kind_of_order_is_decided_in_this_method": false}, "notes_on_the_results": {"notes": ["The anisotropy is not settled, since the spins' response to spin–orbit coupling comes out unstable. An unstable response may be the method's fault, or the calculated collinear order may be no minimum.", "The remaining notes are on the crystal's structure and ground state.", "The magnetic order is undecided, since the lowest states are too close to rank with confidence.", "In its magnetic order, a distortion shifts atoms by up to 0.01 Å, which is averaged out in the structure that is given."]}, "run_times": {"this_calculation": ["r²SCAN single point with force-theorem magnetic anisotropy, stopped by an error, 3 runs (24 atoms, 36 k-points, spin-polarised): 7.6 to 10 min each on 16 vCPUs (AMD EPYC), summing to 27 min."]}}